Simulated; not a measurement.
{"formula": "Nb6InSi", "space_group": "Pm-3", "property": "relaxed structure and formation energy", "method": {"name": "r²SCAN", "program": "dft", "known_error": "On alloys and other crystals with few anions or none in our tests, it missed measured formation enthalpies by 0.05 eV per atom and volumes by 1.5% on average. Its competing phases and elements may have used any of our builds. Put on one zero, their energies agreed within 0.13 meV per atom in nine of ten, but about one magnetic run in fifty ended in another state."}, "notes": ["A learned potential took the relaxation's first steps, and DFT finished it. No distortion of lower symmetry was looked for, except any that an order of spins or orbitals brings, so the crystal may be unstable against one.", "The hull is built from a list of measured and predicted phases of these elements, in the same method. Most of those were relaxed by a learned potential and then loosely by DFT, which in a few left the potential's cell as it was.", "In our tests the cohesive energies of 22 transition metals missed by 0.4 eV per atom on average, and a compound carries its elements' errors in proportion.", "The states at the Fermi level are averaged over about 0.1 eV.", "The formation energy is relative to bcc Nb, tetragonal In and diamond Si.", "Our list of phases has no other structure of this formula, so none was compared."], "values": {"formation_energy_eV_per_atom": -0.208, "energy_above_hull_meV_per_atom": 81, "cohesive_energy_eV_per_atom": 5.91, "band_gap_eV": 0.0, "states_at_fermi_level_per_eV_per_atom": 1.3, "unenhanced_sommerfeld_coefficient_mJ_per_K2_per_mol_of_atoms": 3.07, "density_g_per_cm3": 8.24, "volume_Å3_per_atom": 17.64, "magnetic_order": "none", "dimensions_of_bonding": 3, "is_polar": false, "nearest_neighbours_Å": {"Nb–Nb": 2.5, "Nb–Si": 2.89, "Nb–In": 2.93}, "neighbours": {"Nb": "10 Nb (1 at 2.50, 1 at 2.71 and 8 at 3.19 Å), 2 Si at 2.89 Å and 2 In at 2.93 Å", "In": "12 Nb at 2.93 Å [icosahedron]", "Si": "12 Nb at 2.89 Å [distorted icosahedron]"}, "lowest_mixture_of_other_formulas": [{"formula": "Nb3In", "space_group": "P4/mmm", "share_of_atoms": 0.5, "formation_energy_eV_per_atom": -0.085, "structure_is_from": "Alexandria"}, {"formula": "Nb5Si3", "space_group": "I4/mcm", "share_of_atoms": 0.333, "formation_energy_eV_per_atom": -0.738, "structure_is_from": "the Materials Project"}, {"formula": "Nb", "share_of_atoms": 0.167}], "energy_above_that_mixture_meV_per_atom": 81}, "structure": {"cell": {"a": 5.206}, "sites": [["Nb", "6f", 0.2599, 0, 0.5], ["In", "1a", 0, 0, 0], ["Si", "1b", 0.5, 0.5, 0.5]], "relaxed_in": "r²SCAN", "before_relaxation": {"source": "a guess, made by putting other elements into a structure that a learned potential had relaxed, and scaling its cell", "space_group": "Pm-3", "cell": {"a": 5.226}, "sites": [["Nb", "6f", 0.2585, 0, 0.5], ["In", "1a", 0, 0, 0], ["Si", "1b", 0.5, 0.5, 0.5]]}}, "notes_on_the_results": {"notes": ["No lower state came from starting with parallel or opposed spins."]}, "run_times": {"relaxation_and_ground_state": ["The learned potential PET-MAD, first guess at the structure, which DFT may not use (8 atoms): 12 s on 4 vCPUs (AMD EPYC).", "r²SCAN single point, 9 runs (8 atoms): from 5 s (256 k-points, light settings) to 20 s (250 k-points, spin-polarised, light settings) on 4 vCPUs (AMD EPYC), summing to 88 s.", "r²SCAN single point, 3 runs (16 atoms, spin-polarised, light settings): from 8 s (5×5×5 k-mesh) to 10 s (128 k-points) on 16 vCPUs (AMD EPYC), summing to 27 s.", "r²SCAN relaxation (8 atoms, 250 k-points, 5 steps): 10 s on 4 vCPUs (AMD EPYC).", "r²SCAN single point with band energies (8 atoms, 432 k-points, bands at 100 k-points): 11 s on 4 vCPUs (AMD EPYC).", "Together these used 15 vCPU-minutes."]}}